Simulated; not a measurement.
{"what": "The least recoil energy that knocks Zn off a surface, as in sputtering and in the ion step of plasma atomic layer etching", "surface": "bare amorphous InGaZnO₄, then modified (added HCl: 14 in the cell, or 12.0 per nm²)", "kick": "It's given to the Zn atom, along the outward normal.", "series": "Other records change the material, its ending, the modifier, its coverage, the kicked atoms or the angle.", "method": "Born–Oppenheimer molecular dynamics in plane-wave PAW DFT, with r²SCAN in VASP, a cutoff of 400 eV and no dipole correction. It has Γ alone, Gaussian smearing of 0.08 eV, whose free energy it follows, and the PAW files Cl, Ga_d, H, In_d, O and Zn.", "search": "The kicked atoms are given one common velocity, and the rest start still, at 0 K. Velocity Verlet moves them on VASP's forces, with no thermostat and a time step that keeps each move under about 0.1 Å. As bonds stretch, the electrons are solved again from spin-polarised starts, and a lower state is taken. A trial near the threshold then goes back to about where that state became the lower. The energy that it still gains is added to the outward motion of the kicked atoms and their ligands. A trial ends once the leading atom has turned back, or has come clear, with whatever it carries, by 2.5 Å more than the covalent radii's sum and at least 4 Å, or by 0.8 Å less once it's over the whole slab and pulled by under 0.2 eV/Å. One that does neither in 1.6 ps or 700 steps, or that nears the slab's next image, counts as not leaving. One that is clear counts as leaving if it has energy to spare. That is its kinetic energy along the normal, less the binding that remains and the numerical drift of the total energy, of which a hot molecule, or one with atoms that weren't kicked, is charged only its rise's share. The binding comes from the slab and the fragment calculated apart, each neutral and as it stands. Kicks are tried until one that takes it off and one that doesn't lie within 6%. That assumes that a stronger kick never does less, which can fail where the atom runs into others or can take them with it. Where that seemed likely, a weaker kick was tried too.", "limits": "This is one site and one direction, and counts only the first flight. What leaves is taken to be neutral, and the electrons stay in their lowest state that was found. Their total spin is free to change, which a real flight may be too quick for, and would then cost more. There are no vibrations, which would spread the threshold, and no spin–orbit coupling, which would lower it for a heavy open-shell atom. It isn't the ion energy at which sputtering begins, since an ion passes on only part of its energy, and that has to be turned outwards.", "check_against_measurements": "Three thresholds in r²SCAN were checked against electron-beam damage. A threshold's largest part is the energy to free an atom, which was checked by 24 elements' cohesive energies, without zero-point or spin–orbit terms. In r²SCAN those are a mean of 0.36 eV (6%) off, and the differences between elements 0.51 eV (25%), of which 94% have the right sign. The three thresholds meet the marks that were set beforehand, and those differences miss theirs, of 20%. Neither check has a surface of this sort, so it's unchecked.", "slab": "Ga₁₂In₁₂Zn₁₂Cl₁₄H₂₀O₅₁, over 116 Å². The slab was cut from a glass that the learned potential PET-MAD-S 1.6 quenched from the melt, and that r²SCAN+rVV10 relaxed to zero stress. Its lower part is held, and carries three split water molecules. That potential placed the water, and annealed the slab, and r²SCAN+rVV10 then chose among several forms. Of the surface before its modification: This is one patch of 1.2 nm² of one glass, whose sites differ from each other and from other patches'. The modified layer is the lowest, in r²SCAN+rVV10 in our DFT code, of those that learned potentials proposed after 12,051 trial structures. A plasma leaves a layer that is less ordered, and often thicker. Its lattice is r²SCAN+rVV10's, from our DFT code. Its free atoms were relaxed in r²SCAN in VASP, to a largest force of 0.04 eV/Å.", "threshold_in_r²SCAN": {"eV": 9.69, "between_eV": [9.677, 10.21], "found": "where the spare energy vanishes, by interpolation", "the_Zn_leaves_just_above_it_as": "ZnCl₂"}, "the_kicked_atoms": {"about": "In r²SCAN, before the kick. Bonds are judged by distance, up to 1.25 times the covalent radii's sum, but none is counted between a compound's cations, and only one for an H on a non-metal. Bader's charges scatter by about 0.1 e between like atoms.", "kicked_mass_Da": 65.4, "depth_of_the_Zn_under_the_highest_atom_Å": 2.52, "bonds_to_the_rest_Å": {"Zn–Cl": [2.24, 2.29, 2.29, 2.34]}, "Bader_charges_e": {"the_kicked_Zn": 1.17, "mean_of_the_atoms_that_hold_it": {"Cl": -0.59}}, "the_slab's_gap_on_these_k_points_eV": 2.42}, "frozen_removal_energy": {"about": "The energy to take the kicked atoms far away with every atom frozen, theirs and the slab's, as single points on the r²SCAN structure. The slab and the free atoms are each neutral, and each the lowest that a few starting spins led to. The other methods start from r²SCAN's electronic states, and only rVV10 has long-range dispersion. Nothing relaxes, so it's more than a desorption energy.", "eV": {"r²SCAN": 7.58, "r²SCAN+rVV10": 7.72, "PBEsol": 7.22, "RPBE": 6.03, "HSE06": 7.72}, "the_methods": "agree that it costs energy", "spread_eV": 1.69, "spread_%_of_r²SCAN's": 22.3, "moments_in_r²SCAN_μB": {"free Zn": 0, "the slab that is left": 1.91}}, "trials_in_r²SCAN": [{"kick_eV": 8.584, "outcome": "the Zn turned back", "after_fs": 1044, "steps_calculated": 696, "highest_rise_Å": 9.44, "drift_of_the_total_energy_%_of_the_kick": 5.5}, {"kick_eV": 9.677, "outcome": "ZnCl₂ comes clear, but would fall back", "after_fs": 922, "steps_calculated": 615, "highest_rise_Å": 10.74, "binding_that_remains_eV": 0.19, "spare_eV": -0.06, "gained_by_changes_of_spin_state_eV": 0.01, "drift_of_the_total_energy_%_of_the_kick": 4.9}, {"kick_eV": 10.21, "outcome": "ZnCl₂ leaves", "after_fs": 195, "steps_calculated": 132, "highest_rise_Å": 4.85, "kinetic_energy_along_the_normal_eV": 2.79, "binding_that_remains_eV": 0.14, "spare_eV": 2.61, "gained_by_changes_of_spin_state_eV": 0.04, "drift_of_the_total_energy_%_of_the_kick": 0.9}, {"kick_eV": 10.91, "outcome": "ZnCl₂ leaves", "after_fs": 228, "steps_calculated": 160, "highest_rise_Å": 5.93, "kinetic_energy_along_the_normal_eV": 2.97, "binding_that_remains_eV": 0.02, "spare_eV": 2.9, "gained_by_changes_of_spin_state_eV": 0.03, "drift_of_the_total_energy_%_of_the_kick": 1.1}], "the_slowest_flight_that_left": {"about": "In r²SCAN, after the kick of 10.21 eV. The rise, the kinetic energy and the pull are along the normal, for the centre of mass of the kicked atoms with any ligands that hung on them, less any that have broken away. Their moment is that within the PAW spheres, which hold only part of it.", "columns": ["fs", "rise_Å", "kinetic_energy_eV", "the_cell's_potential_energy_eV", "pull_back_eV_per_Å", "moment_μB"], "rows": [[10.3, 0.56, 9.65, 0.57, 1.57, 0.0], [19.3, 1.03, 8.87, 1.22, 1.76, 0.0], [29.8, 1.55, 7.81, 2.05, 2.53, 0.0], [40.3, 2.03, 6.42, 3.21, 3.25, 0.0], [52.3, 2.52, 4.74, 4.52, 3.41, 0.0], [67.3, 3.02, 2.98, 5.61, 3.34, 0.0], [86.8, 3.51, 1.51, 6.06, 2.77, 0.19], [119.8, 4.0, 0.36, 5.78, -0.6, 0.0], [160.3, 4.51, 0.61, 4.25, 0.75, 0.0]], "hardest_pull_eV_per_Å": 3.64, "at_a_rise_of_Å": 2.58, "as_ZnCl₂_comes_clear": {"angle_from_the_normal_deg": 10, "kinetic_energy_of_its_sideways_motion_eV": 0.09, "kinetic_energy_of_its_rotation_and_vibration_eV": 1.82, "kinetic_energy_of_the_slab_eV": 0.8, "largest_move_of_an_atom_of_the_slab_Å": 1.43}}, "least_energy_of_a_particle_that_could_give_the_kick": {"about": "By the kinematics of one elastic head-on collision, from the r²SCAN threshold. They hold only for one direct hit from behind the atom, as by an electron that has crossed a thin foil, and aren't thresholds for a plasma's ions.", "an_ion_eV": {"He": 44.6, "Ne": 13.4, "Ar": 10.3, "Kr": 9.84, "Xe": 10.9}, "an_electron_keV": 235.0}, "tests_of_the_method": {"The frozen removal energy in r²SCAN on a shifted 2×2 mesh": {"eV": 7.59, "difference_eV": 0.01, "difference_%": 0.2}, "The frozen removal energy in r²SCAN with harder or semicore PAW files at 600 eV": {"eV": 7.6, "difference_eV": 0.03, "difference_%": 0.4}}, "structure": {"about": "In Å, with atoms counted from 0.", "cell": [[10.829, 0.0, 0.0], [0.318, 10.751, 0.0], [0.0, 0.0, 30.5]], "symbols": ["O", "O", "Zn", "Zn", "O", "In", "In", "O", "O", "O", "Zn", "O", "O", "In", "Ga", "Ga", "O", "O", "O", "O", "O", "Zn", "O", "In", "In", "O", "O", "O", "O", "In", "O", "In", "Zn", "O", "Ga", "Zn", "In", "O", "Zn", "O", "O", "H", "H", "O", "H", "H", "O", "H", "H", "In", "O", "O", "O", "O", "Ga", "O", "O", "Zn", "O", "O", "Ga", "O", "O", "O", "O", "Ga", "Ga", "In", "Zn", "O", "Zn", "In", "In", "Ga", "O", "O", "O", "O", "Ga", "O", "O", "Zn", "O", "Zn", "O", "O", "O", "O", "O", "Ga", "O", "Ga", "Ga", "H", "Cl", "H", "H", "H", "H", "H", "H", "H", "H", "H", "Cl", "H", "Cl", "Cl", "Cl", "Cl", "Cl", "H", "Cl", "H", "Cl", "Cl", "Cl", "Cl", "Cl", "Cl", "H"], "positions": [[8.868, 9.608, 3.05], [4.489, 2.702, 5.114], [3.717, 7.121, 3.902], [6.086, 3.032, 4.03], [6.423, 4.947, 3.963], [3.377, 4.463, 5.578], [2.622, 1.39, 5.402], [1.716, 3.176, 5.243], [3.888, 10.652, 4.162], [0.259, 7.92, 5.051], [0.766, 6.134, 4.088], [2.601, 5.678, 4.016], [10.501, 5.272, 5.447], [7.698, 0.346, 4.124], [4.83, 9.322, 5.173], [9.493, 8.29, 4.071], [5.386, 7.717, 4.442], [3.435, 8.628, 6.243], [8.09, 4.944, 6.619], [6.345, 10.305, 5.376], [8.415, 7.617, 5.45], [1.709, 9.127, 5.236], [9.246, 10.39, 5.787], [6.727, 6.307, 5.645], [10.23, 7.105, 6.838], [7.258, 2.042, 5.269], [2.184, 5.177, 7.183], [3.678, 0.929, 7.12], [9.913, 2.411, 6.734], [0.573, 3.853, 6.89], [4.987, 5.459, 6.582], [7.68, 9.351, 6.783], [4.381, 7.154, 7.381], [0.994, 0.127, 5.881], [10.218, 0.599, 6.681], [8.079, 2.971, 6.749], [5.629, 1.426, 6.6], [6.286, 7.765, 7.385], [2.419, 8.978, 7.968], [6.467, 2.804, 7.964], [10.09, 6.826, 2.95], [9.985, 6.903, 2.0], [9.552, 5.044, 5.396], [6.706, 1.677, 2.732], [6.159, 1.301, 2.038], [6.772, 5.285, 3.134], [2.513, 8.651, 3.381], [1.832, 8.44, 2.737], [3.297, 10.146, 3.561], [2.495, 5.622, 9.332], [0.629, 8.378, 7.932], [3.315, 7.463, 8.9], [10.372, 5.44, 8.152], [7.058, 5.623, 9.187], [10.195, 9.169, 9.017], [8.82, 8.169, 8.188], [6.655, 0.135, 8.069], [5.645, 4.547, 8.235], [2.614, 10.399, 9.234], [1.302, 2.399, 8.43], [2.769, 1.345, 8.706], [9.988, 0.19, 8.496], [4.153, 4.38, 9.453], [4.077, 1.715, 10.038], [8.797, 3.385, 9.461], [8.639, 4.974, 8.461], [6.961, 7.509, 9.152], [7.052, 1.479, 9.599], [2.831, 7.859, 12.429], [2.771, 6.237, 11.474], [9.372, 1.688, 15.586], [6.371, 2.296, 17.104], [10.41, 1.969, 9.637], [4.653, 3.374, 10.879], [7.946, 8.239, 12.978], [7.812, 8.364, 10.554], [1.608, -1.462, 11.555], [10.426, 6.662, 12.779], [7.844, 4.358, 11.124], [9.064, 11.864, 10.79], [0.759, 4.757, 10.257], [1.395, 9.962, 15.079], [9.282, 3.713, 12.298], [3.555, 11.846, 16.259], [3.663, 3.688, 12.385], [6.465, 3.054, 10.88], [5.431, 7.946, 10.255], [9.128, 5.798, 10.861], [10.389, 8.789, 10.821], [9.14, 7.542, 11.626], [1.174, 4.387, 13.132], [6.387, 8.581, 11.792], [10.646, 5.007, 11.874], [2.418, 10.077, 10.157], [1.257, 12.389, 11.605], [0.124, 5.062, 9.533], [4.218, 3.732, 13.178], [4.186, 0.931, 10.611], [3.218, 5.508, 11.942], [9.471, 2.762, 12.332], [4.49, 7.797, 9.928], [11.351, 8.95, 11.174], [9.171, 10.974, 11.159], [11.011, 7.01, 13.474], [4.87, 8.235, 13.461], [7.825, 7.749, 13.802], [1.833, 10.691, 17.225], [3.1, 11.197, 14.115], [6.478, 5.48, 12.531], [8.553, 1.094, 17.647], [7.323, 2.563, 14.837], [2.026, 3.986, 12.805], [-1.006, -0.226, 14.381], [1.536, -0.643, 12.071], [6.21, 10.84, 11.787], [5.483, 10.893, 17.192], [6.493, 3.903, 18.776], [4.353, 13.944, 16.253], [11.075, 3.066, 15.658], [1.77, 7.773, 14.664], [0.844, 3.861, 13.909]], "held_atoms": [0, 1, 2, 3, 4, 5, 6, 7, 8, 9, 10, 11, 12, 13, 14, 15, 16, 17, 18, 19, 20, 21, 22, 23, 24, 25, 26, 27, 28, 29, 30, 31, 32, 33, 34, 35, 36, 37, 38, 39, 40, 41, 42, 43, 44, 45, 46, 47, 48], "kicked_atoms": [83], "direction_of_the_kick": [0, 0, 1], "moves_of_over_0.2_Å_by_the_end_of_the_trial_at_10.21_eV": {"Zn 70": [-0.16, 0.11, 0.14], "In 71": [-0.31, 0.04, 0.33], "Zn 81": [0.18, 0.18, -0.48], "Zn 83": [0.23, -0.48, 4.85], "Cl 106": [-0.34, 0.94, 3.81], "Cl 107": [0.2, 0.34, 0.34], "Cl 109": [-0.48, -0.2, 0.06], "Cl 110": [-0.35, -0.07, 0.31], "Cl 112": [0.07, -0.03, 0.49], "H 113": [0.18, 0.07, -0.08], "Cl 115": [0.99, -0.23, 3.81], "Cl 116": [0.4, 0.0, 0.21], "Cl 117": [-0.32, -0.75, 1.18], "Cl 118": [-0.19, 0.15, 0.04]}}, "run_times": ["r²SCAN relaxation in VASP (121 atoms): 2,239 s on 32 vCPUs (AMD EPYC).", "single point in VASP (r²SCAN), 9 runs (118 to 121 atoms): 227 to 1,403 s each on 32 vCPUs (AMD EPYC, Intel Xeon).", "single points of a free atom or molecule in VASP, in several spin states (r²SCAN), 5 runs (1 to 3 atoms): 25 to 129 s each on 16 vCPUs (AMD EPYC, Intel Xeon).", "a leg of a r²SCAN trajectory in VASP, 26 runs (121 atoms): 945 to 5,447 s each on 32 vCPUs (AMD EPYC, Intel Xeon).", "single points in VASP (r²SCAN, r²SCAN+rVV10, PBEsol, RPBE), 2 runs (120 to 121 atoms): 367 to 1,060 s each on 32 vCPUs (AMD EPYC).", "single points of a free atom or molecule in VASP, in several spin states (r²SCAN, r²SCAN+rVV10, PBEsol, RPBE) (1 atoms): 69 s on 16 vCPUs (AMD EPYC).", "r²SCAN single point in VASP, with Bader's charges by critic2 (121 atoms): 190 s on 32 vCPUs (AMD EPYC).", "single points in VASP (r²SCAN, HSE06), 2 runs (120 to 121 atoms): 1,084 to 2,775 s each on 32 vCPUs (AMD EPYC).", "single points of a free atom or molecule in VASP, in several spin states (r²SCAN, HSE06) (1 atoms): 53 s on 16 vCPUs (AMD EPYC)."]}